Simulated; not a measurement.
{"formula": "GaAlP2", "space_group": "I-42d", "property": "point defect", "of": {"defect": "Ga vacancy"}, "method": {"name": "r²SCAN supercell at one k-point, searched from several starting structures in PBEsol, corrected for its size, and set against HSE06's band edges", "program": "VASP 6.6.1, with our DFT code for the band edges and the permittivity, and pydefect 0.10.1 for the correction", "known_error": "This sort of defect wasn't checked systematically, but donors' levels deeper than 0.1 eV were 0.4 eV from measured ones on average, and anion vacancies' 0.6 eV, and localised holes were up to 0.8 eV too deep; formation energies were 0.5 eV off for Schottky and Frenkel pairs, nearly all in halides, and a like calculation of neutral oxygen vacancies was 0.8 eV off."}, "notes": ["At a charge of −1 or above, the vacancy's holes can bond the anions around it in many ways. So further starting structures brought those anions together, or moved one towards the empty site. The most promising new structures, if any, were also relaxed in r²SCAN, and count where it finds them clearly lower. A still lower one isn't ruled out.", "The remaining notes are on the crystal's structure and ground state.", "The gap in r²SCAN is typically 20 to 30% too narrow, by our tests."], "caution": "Some of these results are doubtful; see the notes after them.", "values": {"host_band_gap_eV": 2.28, "stable_charges": [3, 1, -1, -2, -3], "further_charges_may_be_stable": true, "transition_levels": [{"charges": "+3/+1", "above_valence_band_eV": 0.56, "below_conduction_band_eV": 1.72}, {"charges": "+1/-1", "above_valence_band_eV": 1.03, "below_conduction_band_eV": 1.25}, {"charges": "-1/-2", "above_valence_band_eV": null, "below_conduction_band_eV": null}, {"charges": "-2/-3", "above_valence_band_eV": 1.7, "below_conduction_band_eV": 0.59, "kind": "hole localised at the defect"}], "formation_energy_with_fermi_level_at_valence_band_top_eV": {"+3": 1.5, "+2": 2.13, "+1": 2.62, "0": 4.14, "-1": 4.68, "-2": 5.84, "-3": 7.54}, "formation_energy_with_fermi_level_in_mid_gap_eV": 3.54, "growth_for_these_energies": {"favours_the_defect": "most", "chemical_potentials_from_elements_at_0_K_eV": {"Ga": -1.05}, "in_equilibrium_with": ["elemental P", "solid GaP from the Materials Project"]}, "opposite_growth": {"chemical_potentials_from_elements_at_0_K_eV": {"Ga": 0.0}, "in_equilibrium_with": ["elemental Ga"], "adds_to_formation_energy_eV": 1.05}, "unpaired_electrons": {"+3": 0, "+1": 0, "-1": 2, "-2": 1, "-3": 0}, "capture_of_a_carrier": {"charge_before": 0, "captures": "hole", "zero_phonon_line_eV": 1.52, "relaxation_energy_eV": 0.42, "mean_phonon_energy_meV": 28, "huang_rhys_factor": 15.2, "classical_barrier_to_nonradiative_capture_eV": 0.71, "emission_peak_if_radiative_eV": 1.1, "emission_width_at_300_K_eV": 0.36}}, "structure": {"cell": {"a": 5.465, "c": 10.935}, "sites": [["Ga", "4a", 0, 0, 0], ["Al", "4b", 0, 0, 0.5], ["P", "8d", 0.2496, 0.25, 0.125]], "relaxed_in": "r²SCAN", "starting_structure": "a calculated one from the Alexandria database"}, "ground_state": {"method": "r²SCAN", "program": "our DFT code", "energy_above_hull_meV_per_atom": 4, "magnetic_order": "none"}, "notes_on_the_results": {"notes": ["Charges from +3 to −3 were calculated, in a supercell of 48 atoms whose images lie 10.2 Å apart. There, at one mean-value k-point, away from Γ, VASP relaxed 42 defect structures with PBEsol, and then, with r²SCAN, the best at each charge that the defect held. A relaxation stops, often at its first step in the second functional, once it is predicted to gain under 4 meV more in the first or 8 meV in the second, and that gain is counted. One that runs out of steps may have up to 50 meV left. The size correction (after Kumagai and Oba) uses a static permittivity of 10.4.", "Aligned by the mean electrostatic potential, HSE06's valence-band top lies 0.29 eV below r²SCAN's, and its conduction-band bottom 0.08 eV above r²SCAN's, whose gap is 1.92 eV with the supercell's settings. Unless it is said below, a deep level stays put while those edges move, so its depth changes by that edge's shift.", "The level (+3/+1) takes more than one electron at once, but there the charge +2 lies 0.07 eV higher, so near that a negative U isn't shown. The level (+1/−1) takes more than one electron at once (negative U), and there the charge 0 lies 0.49 eV higher. The level (−1/−2) isn't settled, since if the localised hole comes out too deep, it comes out too near the valence band. The crossing (−1/−3) doesn't depend on that, and lies 1.43 eV above the valence-band top. At the level (−2/−3) the hole is localised on a single P (one with 2 Al and 1 Ga neighbours). Its energy is taken from the orbital that it empties, in the distorted cell with that orbital filled, since r²SCAN would spread it out, and moves with the valence-band top from r²SCAN to HSE06.", "At a charge of −3, its 4 nearest P (at first 2.37 Å away) move about 0.1 Å inwards. At a charge of −1, with two unpaired electrons and 68% of the atoms' spin on three P, its 4 nearest P (at first 2.37 Å away) move about 0.05 Å inwards. At a charge of +1, one P atom nearby moves 2.4 Å, into the empty site, and then has 3 P at 2.26 Å. At a charge of +3, one P atom nearby moves 2.3 Å, into the empty site, and then has 3 P at 2.26 Å. At a charge of −2 the defect has the localised hole. 49% of its orbital is on one P, with 13% on another P nearby. The first P's 2 bonds to Al, of 2.31 Å, lengthen by 0.04 Å, and its bond to Ga, of 2.31 Å, lengthens by 0.03 Å. The P moves 0.19 Å relative to those neighbours.", "These energies put the crystal 4 meV per atom above its competing phases of other formulas, which is within the functional's error, so it is taken as level with them, which narrows the chemical potentials' range or fixes them.", "At a charge of 0 the defect can capture a hole from the valence-band top, which frees 1.52 eV. The atoms then move, by 3.8 amu^½ Å in mass-weighted distance, and give 0.42 eV to phonons, so the emission peaks at 1.10 eV. Of that relaxation, 0.06 eV is the correction for the cell's size, mostly for the ions' polarisation beyond it. The motion and its forces are only those within the cell. By the forces that set off that motion, the phonons' mean energy is 28 meV, and so the Huang–Rhys factor is 15. That makes the band 0.25 eV wide at half its height in the cold, and 0.36 eV at 300 K. The two states' parabolas cross 0.71 eV up, which is the classical barrier to capture without light. Any error in HSE06's gap passes into these energies. This capture is at the level (+1/0), 1.52 eV above the valence-band top and 0.77 eV below the conduction-band bottom. That isn't among the levels above, since the state at a charge of 0 misses being stable by 0.49 eV where it comes nearest. In that state, with one unpaired electron and 49% of the atoms' spin on one Al and one Ga, one P atom nearby moves 2.4 Å, into the empty site, and then has 3 P at 2.27 Å. Stiff modes rule the phonons' mean energy, so the Huang–Rhys factor is a lower bound. In our tests in GaN, this method's emission peaks were 0.15 to 0.9 eV too low.", "These numbers aren't settled, and are only for information. Counted from the valence-band top, the runs put the level (−1/−2) at 1.16 eV.", "The size correction reaches 2.2 eV, so the energy at a charge of −3 is less sure. The charge −2 is stable by only 0.27 eV, which is within this method's error, so it may not be stable at all. Each charge's spin was chosen at a k-point that splits degenerate levels, and in PBEsol unless another came close there, so a higher one may be the true one. At a charge of +1 and +3 it has in effect become P on Ga's site beside a vacancy of P. No barrier to that change was calculated, so a plain vacancy may persist, with other levels. Only the nearest neighbours are listed, so longer bonds may be left out.", "Another form of this crystal is 1 meV per atom lower, so this one may be unstable to a distortion that this supercell can't hold."]}, "run_times": {"this_property": ["Our DFT code, r²SCAN single point (8 atoms, 75 k-points): 6 s on 4 vCPUs (AMD EPYC).", "Our DFT code, HSE06 single point with band energies (8 atoms, 75 k-points, bands at 3 k-points): 28 s on 16 vCPUs (AMD EPYC).", "Our DFT code, r²SCAN single point with band energies (8 atoms, 147 k-points, bands at 4 k-points): 9 s on 4 vCPUs (AMD EPYC).", "Our DFT code, r²SCAN DFPT Γ-point phonons, permittivity and Born charges with their ground state (8 atoms, 5×5×5 k-mesh, further k-points of its own for the field's response): 27 s on 16 vCPUs (AMD EPYC).", "pydefect, finite-size charge corrections, 53 runs: 2 to 4 s each on 4 vCPUs (AMD EPYC), summing to 2.0 min.", "Its runs, timed or not, include those on the perfect crystal, and any on an element, but not those behind its hull of competing phases."]}}